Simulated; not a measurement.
{"property": "binding energies and charge levels of a defect pair", "host": "zinc-blende GaAs", "formula": "GaAs", "space_group": "F-43m", "defect": "B on a site of Ga next to Si on a site of Ga", "symbol": "B_Ga–Si_Ga", "method": "The defects' values and the gaps are calculated by DFT, and not measured. The main ones are the hybrid HSE06's, with r²SCAN's beside them where those were obtained. The program is the DFT code, a plane-wave PAW code, at 420 eV, with one mean-value k-point in each supercell. In every functional the cell is held at r²SCAN's lattice, and the host's sites and the distances between them are r²SCAN's. At each charge r²SCAN relaxed many starts in the small cell (sites, bonds made or broken, spins and random moves), and the best of those in the main cell. HSE06 then relaxed the best few at the charges that might be stable, with further starts where a carrier might settle on one atom. In the main cell the lowest states' energies add r²SCAN's change from that k-point to a 2×2×2 mesh. Charged cells have Kumagai and Oba's correction (Phys. Rev. B 89, 195205), by our own code, with the static permittivity. Band edges are the perfect crystal's in the same functional, a hybrid's from a coarse mesh plus r²SCAN's change to a fine one, and they aren't shifted to the measured gap. As a check of the size, r²SCAN's lowest structures were relaxed again in the large cell. There is no spin–orbit coupling, dispersion term or vibrational energy. Each run's spin is collinear and fixed. Open shells with no net spin were tried only on dangling bonds in a covalent crystal, or where some moments had turned over by themselves. Holes on separate anions were mostly tried only with parallel spins, so their net spin is undecided.", "known_error": "Against 60 measured levels of pairs, most of them in Si and none a deep one in an oxide, this method's HSE06 missed by 0.09 eV on average and by at most 0.42, so close levels or spins may be in the wrong order, and 14 of the 60 came out metastable or at or beyond a band's edge. Against 18 measured binding energies HSE06 missed by 0.21 eV on average and by at most 0.74, nearly always binding too strongly. Other functionals' values weren't checked against measurements. Levels in wide-gap oxides and nitrides are probably less sure, since they move with the share of exact exchange. The large cell moved about 95% of r²SCAN's levels and bindings by 0.09 eV or less, though it tends to move a layered host's further. Searching 61 defects again, with three times the random moves, found a lower state in HSE06 for 5 of them, by 0.2 to 0.5 eV, and at 7 of 183 stable charges.", "definitions": "The two parts are nearest neighbours of their kinds of site, and an interstitial lies beside its partner or on an atom beside it. A binding energy is the separate parts' energy less the pair's, so it's positive where they attract. At a fixed charge the parts share it in the cheapest way that their counted states allow, which may leave a hole (h⁺) or an electron (e⁻) to the crystal. At a given Fermi level each has its own stable charge, and electrons come and go at that level. A neutral defect is the lowest of its neutral state and its charged ones with their carriers given to the crystal, at the band's edge or self-trapped. Each charge has the lowest sites, shape and spin that were found for it, so a level may join states on unlike sites. Levels are thermodynamic. Stable charges, structures and unlabelled values are HSE06's. A level at or just beyond an edge is of a localised state, and may lie inside the real gap, above all where HSE06's is too narrow. Another functional's values are for the same charges, from its own valence band, and may lie outside its own gap. They're left out where no such state was obtained in it, or its lowest isn't counted. A state isn't counted if a carrier has over 30% of its weight spread on the far half of the atoms, so shallow, hydrogen-like levels are missing, and such a donor or acceptor shows as charged across the gap. Nor is one in which the host breaks down at an extreme charge, by joining its anions with more holes than the parts bring or by further atoms leaving their sites, though most that have a milder charge's shape do count, as do most pairs with v_O at +2. Such states weren't searched in full. A state's energy is its cell's less the perfect cell's, with its electrons exchanged at the valence band's top and no reservoir for its atoms. Its nearest atoms are in Å from its middle. An atom's moment is the spin in its share of the cell, which can be a neighbour's dangling bond's. A small v is a vacancy.", "notes_with_values_in_HSE06_unless_they_name_another_method": [], "band_gap_eV": {"HSE06": 1.35, "r2SCAN": 0.96}, "binding_energies": {"at_fixed_charge": [{"reaction": "B_Ga(0) + Si_Ga(+1) → B_Ga–Si_Ga(+1)", "binding_eV": {"HSE06": -0.05, "r2SCAN": -0.05, "r2SCAN_in_the_large_cell": -0.05}}], "by_fermi_level_in_HSE06": [{"fermi_level": "the valence band's top", "reaction": "B_Ga(0) + Si_Ga(+1) → B_Ga–Si_Ga(+1)", "binding_eV": {"HSE06": -0.05}}, {"fermi_level": "mid-gap", "reaction": "B_Ga(0) + Si_Ga(+1) → B_Ga–Si_Ga(+1)", "binding_eV": {"HSE06": -0.05}}, {"fermi_level": "the conduction band's bottom", "reaction": "B_Ga(0) + Si_Ga(+1) → B_Ga–Si_Ga(+1)", "binding_eV": {"HSE06": -0.05}}], "between_neutral_defects_in_HSE06": {"binding_eV": {"HSE06": -0.05}, "with_their_carriers_in_the_crystal": ["B_Ga–Si_Ga(+1)", "Si_Ga(+1)"]}, "further_apart_in_r2SCAN": {"charge": 1, "about": "Some pairings beyond nearest neighbours, on the nearest pair's kinds of site, each relaxed once at its spin, with no search. A negative energy means that it's bound more strongly.", "pairings": [{"sites_apart_Å": 5.67, "energy_above_the_nearest_pair_eV": {"r2SCAN": -0.06}}]}}, "stable_charges_in_HSE06": [1], "charge_transition_levels": [], "parts_alone": {"B_Ga": {"stable_charges_in_HSE06": [0], "charge_transition_levels": []}, "Si_Ga": {"stable_charges_in_HSE06": [1], "charge_transition_levels": []}}, "states": [{"method": "HSE06, with r²SCAN's change to the finer mesh in its energy", "charge": 1, "stable_for_fermi_levels_eV": [0.0, 1.35], "net_spin_μB": 0, "structure": "One B lies on a 4-fold site of Ga, with 4 As at 2.15 to 2.20 Å. One Si lies on a 4-fold site of Ga, with 4 As at 2.38 to 2.44 Å. Those two atoms are 3.90 Å apart.", "energy_eV": {"HSE06": 6776.529}, "of_which_Kumagai_Oba_correction_eV": 0.051, "nearest_atoms": ["B 1.38 -0.01 1.38", "Si -1.38 0.01 -1.38", "As 2.65 -1.23 0.14", "As 0.14 -1.23 2.65", "As 2.62 1.27 2.62", "As 0.11 1.25 0.11", "As -0.06 -1.36 -2.82", "As -2.82 -1.36 -0.06", "As -2.77 1.40 -2.77"]}, {"method": "HSE06, with r²SCAN's change to the finer mesh in its energy", "charge": -1, "stable_for_fermi_levels_eV": null, "net_spin_μB": 0, "structure": "One Si lies between the sites, with 1 B at 2.06 Å and 3 As at 2.33 to 2.37 Å. One B lies between the sites, with 1 Si at 2.06 Å and 3 As at 2.12 to 2.16 Å. A 4-fold site of Ga is empty, 3.11 Å from the Si and 1.18 Å from the B. A 4-fold site of Ga is empty, 1.10 Å from the Si and 3.07 Å from the B. The two empty sites are 4.01 Å apart. Those two atoms are 2.06 Å apart.", "energy_eV": {"HSE06": 6779.852}, "of_which_Kumagai_Oba_correction_eV": 0.123}], "search": {"charges_tried": [-1, 0, 1, 2, 3], "r2SCAN_relaxations_in_the_small_cell": 240, "r2SCAN_relaxations_in_the_main_cell": 9, "HSE06_relaxations": 4}, "host_crystal": {"lattice": "relaxed in r²SCAN", "primitive_cell_Å": ["2.8335 -2.8335 0.0000", "-2.8335 0.0000 -2.8333", "2.8335 2.8335 0.0000"], "atoms_Å": ["Ga 0.0000 0.0000 0.0000", "As 1.4167 -1.4167 -1.4167"], "static_permittivity_in_r2SCAN_xx_yy_zz": [13.6, 13.6, 13.6], "supercells": {"small": {"atoms": 64, "nearest_image_Å": 11.3}, "main": {"atoms": 216, "nearest_image_Å": 17.0, "matrix": [[3, 6, 3], [3, 0, 3], [3, 0, -3]], "k_point": [0.23, -0.23, -0.25]}, "large": {"atoms": 440, "nearest_image_Å": 23.7}}}, "run_times": ["search of many r²SCAN relaxations, four at a time, in the small cell, 8 runs (64 atoms): 1,027 to 2,028 s each on 16 vCPUs (AMD EPYC).", "r²SCAN relaxation, in the main cell: 72 s on 32 vCPUs (AMD EPYC).", "r²SCAN relaxation, in the main cell, 10 runs: 6 to 12 s each on one H100.", "HSE06 band edges, in the primitive cell (2 atoms): 15 s on 32 vCPUs (AMD EPYC).", "r²SCAN band edges, in the primitive cell, 2 runs (2 atoms): 6 to 25 s each on 32 vCPUs (AMD EPYC).", "HSE06 relaxation, in the main cell, 5 runs: 16 to 24 s each on one H100.", "r²SCAN single point, in the main cell on 2×2×2 k-points: 273 s on 32 vCPUs (AMD EPYC).", "r²SCAN single point, in the main cell on 2×2×2 k-points, 7 runs: 11 s each on one H100.", "r²SCAN single point, in the main cell, 4 runs: 5 s each on one H100.", "r²SCAN relaxation, in the large cell, 2 runs: 14 to 17 s each on one H100."]}